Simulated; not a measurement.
{"material": "amorphous La₂Si₂O₇", "defect": "Gd in place of La", "method": "These results are calculated by density functional theory, in the hybrid HSE06 unless a key names another functional. The film is modelled by 6 periodic cells, with no surface, which were chosen from 8 for a low energy, a wide gap and few dangling bonds. First the learned potential PET-MAD-S 1.6 quenched them from the melt at about 70 K/ps, with springs to keep hot anions from pairing. r²SCAN then aged each by keeping whichever of over 100 local disturbances lowered it, and r²SCAN+rVV10 relaxed it to zero stress. Plain r²SCAN then relaxed its atoms once more. Each site is a random La atom of a cell. The film only relaxes about the defect, and isn't melted or annealed with it, so an impurity that was there during growth may be bonded otherwise. Our plane-wave PAW DFT code relaxed each charge at fixed volume and spin, first in r²SCAN (500 eV) from distorted starts and from the neighbouring charges' structures, and then in HSE06 (450 eV) from the best of those, at Γ. Spin–orbit coupling and zero-point motion are left out. Charged cells have Kumagai and Oba's correction, and vertical levels that of Gake et al., both in our own code, with the film's dielectric constants from perturbation theory in r²SCAN, at Γ in one to three of its cells.", "known_error": "In our tests, mostly on vacancies, H and main-group guests in oxides and nitrides, a site's thermodynamic level in HSE06 moved by 0.05 eV in VASP at the same structures (root mean square), by 0.2 in a cell four times as large, and by 0.2 with 60% more starts, which moved a mean of six sites by 0.1. Most hardly moved, and a few by 1 eV or more. Those starts moved HSE06's vertical levels by 0.4 eV, and formation energies in both HSE06 and r²SCAN by 0.2, apart from two sites in Si₃N₄. Where we compared them, HSE06's gaps of such cells lay from about 1.5 eV under measured ones (SiO₂ and AlN) to about 1 over (Nb₂O₅), so whether a level near an edge is in a real film's gap isn't settled.", "check_against_measurements": "In HSE06, eleven vertical levels in amorphous oxides were 0.9 eV from measured absorption, photoemission and detrapping energies (root mean square), which misses our bar of 0.6, though an absorption also has the attraction that these leave out. The error in a change was 1.2 eV, against 2.1 for predicting none. HSE06's thermodynamic levels in two silicate glasses failed against redox potentials in melts: under 80% of pairs were in order, and changes were worse than predicting none. A melt compensates each charge and these cells don't, and the errors follow the defect's charge, by about 1 eV for each unit.", "warnings": ["Where a relaxed state has an unpaired hole on the film's anions, its spin was only tried parallel to the 4f shell's."], "definitions": "A level is the Fermi level at which two relaxed charges are equal in energy, whatever barrier lies between them. A vertical level keeps the atoms of its first charge, and has no attraction between electron and hole. Each method's edges are its own highest filled and lowest empty levels of the same cell with nothing added. They can be tail states, and they and the film's own traps can lie on the miscoordinated atoms that a fast quench leaves. U is the level at which a charge gains an electron less that at which it loses one. It is given only at sites where every carrier is on or beside the defect, and the spin on the Gd changes in both steps with no bond between anions made or broken, so its mean needn't be the difference of the mean levels. A carrier counts as spread if under about half of it lies in a sphere of 15 atoms' volume. So small a cell can't hold a shallow, hydrogen-like state. A state with no unpaired electron is spin-restricted. Each method has its own state of each charge, which is the lowest that it found, except that one with a spread carrier has to be 0.7 eV lower to count, and one with a carrier trapped elsewhere 0.5 eV. Charges that weren't tried can be lower, as the film itself can trap further carriers. A bond is any contact within 0.45 Å of the covalent radii's sum that no third atom bridges at over 80°. Formation energies have the Fermi level at the method's own valence edge, and exchange atoms with hcp Gd and double hcp La. They leave out what the glass itself gained, where undoing the defect shows a gain. If the Gd held all the change, its formal valence would be the charge plus 3.", "charges_tried": ["+1", "0", "−1"], "sites": 6, "levels": [{"charges": "+1/0", "above_valence_edge_in_hse06_ev": {"mean": 0.91, "standard_deviation": 0.35, "sites": 6}, "below_conduction_edge_in_hse06_ev": {"mean": 4.92, "standard_deviation": 0.51, "sites": 6}, "above_valence_edge_by_site_in_hse06_ev": [0.58, 0.38, 1.0, 1.15, 1.06, 1.3], "above_valence_edge_where_all_carriers_are_on_or_beside_the_defect_in_hse06_ev": {"mean": 0.82, "standard_deviation": 0.41, "sites": 4}, "above_valence_edge_in_r2scan_ev": {"mean": 0.27, "standard_deviation": 0.29, "sites": 6}, "notes_on_hse06": ["At 4 of the 6 sites the spin changes on the atoms beside the Gd, and hardly on the Gd itself.", "At 2 of the 6 sites a carrier lies mainly on the film's atoms beyond the defect's first neighbours at charge +1, in a trap that the film has anyway or that the defect made."]}, {"charges": "0/−1", "above_valence_edge_in_hse06_ev": {"mean": 5.19, "standard_deviation": 0.33, "sites": 6}, "below_conduction_edge_in_hse06_ev": {"mean": 0.65, "standard_deviation": 0.13, "sites": 6}, "above_valence_edge_by_site_in_hse06_ev": [5.73, 5.27, 5.24, 5.15, 4.75, 4.99], "above_valence_edge_where_all_carriers_are_on_or_beside_the_defect_in_hse06_ev": {"mean": 5.36, "standard_deviation": 0.52, "sites": 2}, "above_valence_edge_in_r2scan_ev": {"mean": 4.32, "standard_deviation": 0.32, "sites": 6}, "notes_on_hse06": ["At 4 of the 6 sites a carrier lies mainly on the film's atoms beyond the defect's first neighbours at charge −1, in a trap that the film has anyway or that the defect made."]}], "vertical_levels": [{"from_charge": "+1", "to_charge": "0", "above_valence_edge_in_hse06_ev": {"mean": 2.6, "standard_deviation": 0.74, "sites": 4}, "below_conduction_edge_in_hse06_ev": {"mean": 3.34, "standard_deviation": 0.84, "sites": 4}, "above_valence_edge_by_site_in_hse06_ev": [2.25, 1.79, 2.86, null, null, 3.5], "notes_on_hse06": ["At 2 of the 6 sites there is no value, as a carrier lay away from the defect, the orbital nearest the gap wasn't the defect's, the changed state wasn't found on it, or a calculation failed. The mean leaves such sites out."]}, {"from_charge": "−1", "to_charge": "0", "above_valence_edge_in_hse06_ev": {"mean": 3.99, "standard_deviation": 0.65, "sites": 2}, "below_conduction_edge_in_hse06_ev": {"mean": 1.97, "standard_deviation": 0.37, "sites": 2}, "above_valence_edge_by_site_in_hse06_ev": [4.45, null, null, null, null, 3.53], "notes_on_hse06": ["At 4 of the 6 sites there is no value, as a carrier lay away from the defect, the orbital nearest the gap wasn't the defect's, the changed state wasn't found on it, or a calculation failed. The mean leaves such sites out."]}], "states_in_hse06": [{"charge": "+1", "sites_by_where_its_carriers_lie": {"on or beside the defect": 4, "some trapped elsewhere in the film": 2}, "sites_where_it_is_the_lowest_of_the_charges_tried_somewhere_in_the_gap": 6, "sites_by_unpaired_electrons": {"8": 6}, "sites_by_element_with_most_spin": {"Gd": 6}, "the_guests_spin_and_bonds_are_of": "the 4 of these sites with no carrier elsewhere", "spin_on_the_added_Gd_where_the_state_has_unpaired_electrons": {"mean": 6.98, "standard_deviation": 0.0, "sites": 4}, "bonds_of_the_added_Gd": {"O": {"mean_number": 7.2, "mean_length_angstrom": 2.44}}, "formation_energy_in_r2scan_ev": {"mean": 0.0, "standard_deviation": 0.38, "sites": 6}}, {"charge": "0", "sites_by_where_its_carriers_lie": {"on or beside the defect": 6}, "sites_where_it_is_the_lowest_of_the_charges_tried_somewhere_in_the_gap": 6, "sites_by_unpaired_electrons": {"7": 6}, "sites_by_element_with_most_spin": {"Gd": 6}, "spin_on_the_added_Gd_where_the_state_has_unpaired_electrons": {"mean": 6.99, "standard_deviation": 0.0, "sites": 6}, "bonds_of_the_added_Gd": {"O": {"mean_number": 6.7, "mean_length_angstrom": 2.41}}, "formation_energy_in_r2scan_ev": {"mean": 0.27, "standard_deviation": 0.12, "sites": 6}}, {"charge": "−1", "sites_by_where_its_carriers_lie": {"some trapped elsewhere in the film": 4, "on or beside the defect": 2}, "sites_where_it_is_the_lowest_of_the_charges_tried_somewhere_in_the_gap": 6, "sites_by_unpaired_electrons": {"8": 6}, "sites_by_element_with_most_spin": {"Gd": 6}, "the_guests_spin_and_bonds_are_of": "the 2 of these sites with no carrier elsewhere", "spin_on_the_added_Gd_where_the_state_has_unpaired_electrons": {"mean": 7.36, "standard_deviation": 0.06, "sites": 2}, "bonds_of_the_added_Gd": {"O": {"mean_number": 6.5, "mean_length_angstrom": 2.46}}, "formation_energy_in_r2scan_ev": {"mean": 4.59, "standard_deviation": 0.42, "sites": 6}}], "film": {"cells": 6, "atoms_in_a_cell": {"La": 20, "O": 70, "Si": 20}, "atoms_of_all_its_cells_by_number_of_bonds_in_r2scan": {"La": {"6": 12, "7": 42, "8": 59, "9": 7}, "O": {"2": 26, "3": 247, "4": 147}, "Si": {"4": 120}}, "density_in_r2scan_rvv10_g_per_cm3": 4.7, "static_dielectric_constant_in_r2scan": 13.55, "electronic_dielectric_constant_in_r2scan": 3.26, "gap_in_hse06_ev": 5.83, "gap_in_r2scan_ev": 4.61, "cells_found_to_trap_one_hole_stably_with_nothing_added_in_hse06": "6 of 6", "level_of_that_hole_above_valence_edge_in_hse06_ev": {"mean": 1.02, "standard_deviation": 0.19, "sites": 6}, "cells_found_to_trap_one_electron_stably_with_nothing_added_in_hse06": "6 of 6", "level_of_that_electron_above_valence_edge_in_hse06_ev": {"mean": 5.15, "standard_deviation": 0.28, "sites": 6}}, "run_times": ["a batch of r²SCAN relaxations in our DFT code, 85 runs (110 atoms): 13 to 784 s each on 16 vCPUs (AMD EPYC, Intel Xeon).", "a batch of HSE06 relaxations in our DFT code, 33 runs (110 atoms): 34 to 1,609 s each on 16 vCPUs (AMD EPYC).", "a batch of HSE06 single points in our DFT code, 4 runs (110 atoms): 98 to 227 s each on 16 vCPUs (AMD EPYC)."]}